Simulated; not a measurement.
{"material": "amorphous Sb₁₅Te₈₅", "family": "selector and phase-change alloys", "design": {"base": "Te", "second": "Sb", "second_percent": 15, "third": null, "third_percent": 0, "fourth": null, "fourth_percent": 0}, "nominal_atomic_percent": {"Sb": 15.0, "Te": 85.0}, "method": "A learned potential (a NEP) made 4 melts of about 100 atoms at 1400 K. The DFT code then cooled them on r²SCAN+rVV10's own forces, from 1200 to 300 K at 14 K/ps under 0.3 GPa, at Γ, with large-core PAW datasets, a cutoff of 300 eV, a smearing of 0.15 eV, steps of 12 fs and a loose convergence of the electrons. It then relaxed the atoms and the volume at 0 K, with its usual datasets. The load was chosen to bring six trial glasses near their measured densities when a learned potential cooled them. So fast a quench leaves more disorder than a real glass has, and the composition may really crystallise or unmix. The DFT code calculated the cells in r²SCAN+rVV10 at Γ, without spin. A cell counts as relaxed if no force is over 0.15 eV/Å. A learned potential proposes how the ions follow a strain or a field, and directions in which it slides are pinned. That can leave one cell's modulus a fifth too high. The moduli are Voigt's averages, an upper bound. Neighbours are counted within 0.4 Å of the sum of their covalent radii but not across four-membered rings, and their means are over the atoms. The mean bond length averages each kind of bond's median. The formation energy is from the elements' crystals, in the same build and at the same cutoff but on their own k-meshes, with no correction. The electrons' responses are plain r²SCAN's. ε∞ and the Born charges are by perturbation theory, on a shifted 2×2×2 mesh. The spectrum is the DFT code's, of independent electrons on a 2×2×2 mesh, with the empty bands raised by HSE06's shift. Tauc's line is fitted where α is 100,000 to 400,000 per cm. The index is at 1550 nm, from that spectrum alone. The index leaves out the defects' absorption, below the Tauc gap or under 0.25 eV in r²SCAN. From that cut up to the foot of the range of Tauc's fit, or to 0.2 eV above the cut if that is higher, ε₂ is capped by a curve of Tauc's form, (1 − cut/E)², which is scaled to meet the spectrum there, so that ε₂ falls to zero with no step. That shape is a choice. The index's standard error holds the cut and the cap still. A nearly gapless cell's index can be a fifth from the others'. The gap between a cell's HSE06 levels is left out where its gap at Γ in r²SCAN+rVV10 is under 0.25 eV, as such a cell may have a lower state with spin. In plain r²SCAN the mean gap of the cells whose HSE06 gaps are given is 0.65 eV at Γ, but 0.45 eV on the spectrum's mesh, so a gap at Γ can overstate a cell's band gap.", "check_against_measurements": "None of these values has been checked against measurements.", "density_g_per_cm3": {"mean": 5.691, "standard_error": 0.016, "cells": 4}, "youngs_modulus_gpa": null, "refractive_index": {"mean": 4.721, "standard_error": 0.037, "cells": 4}, "static_dielectric_constant": {"mean": 35.689, "standard_error": 3.101, "cells": 3}, "tauc_gap_ev": {"mean": 0.709, "standard_error": 0.033, "cells": 4}, "mean_coordination": {"mean": 2.338, "standard_error": 0.02, "cells": 4}, "mean_bond_length_angstrom": {"mean": 2.84, "standard_error": 0.002, "cells": 4}, "formation_energy_ev_per_atom": {"mean": 0.08, "standard_error": 0.002, "cells": 4}, "reuss_lower_bound_on_youngs_modulus_gpa": null, "neighbours": {"Sb": {"Sb": {"number": 0.067, "median_distance_angstrom": 2.966}, "Te": {"number": 3.117, "median_distance_angstrom": 2.866}}, "Te": {"Sb": {"number": 0.547, "median_distance_angstrom": 2.866}, "Te": {"number": 1.643, "median_distance_angstrom": 2.822}}}, "spectrum": {"note": "Near and below the gap it includes the defect states that so fast a quench leaves. There one cell's transition can dominate, and so coarse a mesh can exaggerate it.", "photon_energy_ev": [0.2, 0.7, 1.2, 1.7, 2.2, 2.7, 3.2, 3.7], "epsilon_2": [0.0, 1.807, 9.383, 18.0, 21.755, 20.801, 17.022, 12.675]}, "each_cells_hse06_gap_between_levels_at_gamma_ev": [null, 1.002, 0.981, 0.774], "hse06_shift_of_the_spectrum_ev": 0.294, "each_cells_refractive_index": [4.775, 4.786, 4.696, 4.626], "notes_on_the_results": {"why_null": "Values of youngs_modulus_gpa and reuss_lower_bound_on_youngs_modulus_gpa that aren't known to be sound are left out.", "remarks": ["Cell 1 gave no response to a field. Its gap in r²SCAN is under 0.25 eV, at Γ or on a 2×2×2 mesh, which is too narrow for a response to a field.", "HSE06's highest filled and lowest empty levels at Γ may be a defect's.", "HSE06's shift is how much further apart it puts the six levels on each side of the gap, on average, than r²SCAN does.", "Tauc's line is fitted to the cells' mean r²SCAN spectrum of independent electrons, raised by HSE06's shift, where α is 100,000 to 400,000 cm⁻¹.", "The cells that have a spectrum have a mean density of 5.691 g/cm³.", "These cells' mean spectrum absorbs at the index's wavelength (α is about 20,000 cm⁻¹, before any cap), so that figure is the real part.", "The index depends on the place and the shape of its cut. With a linear ramp from 0.2 eV below the cut to 0.2 eV above it, in place of the cap, it would be 4.727."]}, "run_times": ["melt and quench on a learned NEP in LAMMPS, and an anneal on PET-MAD-S 1.6, of which only 4 hot melts are used here, 6 runs (97 to 104 atoms): 922 to 1,337 s each on 4 vCPUs (AMD EPYC).", "r²SCAN+rVV10 dynamics in the DFT code, for one of a quench's four stages, 16 runs (97 to 104 atoms): 2,025 to 8,297 s each on 16 vCPUs (AMD EPYC, Intel Xeon).", "r²SCAN+rVV10 relaxation, 4 runs (97 to 104 atoms): 133 to 480 s each on 8 vCPUs (AMD EPYC, Intel Xeon).", "r²SCAN+rVV10 elastic constants in the DFT code, with the ions' moves proposed by the learned potential PET-MAD-S 1.6, 4 runs (97 to 104 atoms): 183 to 618 s each on 16 vCPUs (AMD EPYC, Intel Xeon).", "r²SCAN optical spectrum and HSE06 levels in the DFT code, 4 runs (97 to 104 atoms): 208 to 455 s each on 16 vCPUs (Intel Xeon).", "r²SCAN response to a field in the DFT code, 3 runs (97 to 104 atoms): 420 to 1,910 s each on 16 vCPUs (AMD EPYC, Intel Xeon).", "r²SCAN+rVV10 force constants in the DFT code, along moves proposed by the learned potential PET-MAD-S 1.6, 3 runs (97 to 104 atoms): 126 to 205 s each on 16 vCPUs (AMD EPYC, Intel Xeon)."]}